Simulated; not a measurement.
{"formula": "Y4CuAl3", "space_group": "P4/mmm", "property": "plasma frequency and Fermi velocity", "method": {"name": "r²SCAN", "program": "The DFT code and BoltzTraP2 26.3.1", "known_error": "In our tests on 28 metals, its plasma frequencies missed the measured ones by 13% in the median and were mostly too high, most of all in the magnets Fe and FeSn, at 1.7 and 2.6 times the measured."}, "notes": ["BoltzTraP2 interpolated the bands from 304 irreducible k-points. The sums over the Fermi surface are at 300 K, without spin–orbit coupling. The plasma frequency is Drude's, unscreened. All electrons are taken to have one mean free path λ, which isn't calculated. Correlations that make electrons heavier are left out."], "values": {"plasma_frequency_eV": 3.08, "rms_fermi_velocity_1e5_m_per_s": 3.78, "resistivity_times_mean_free_path_1e-16_ohm_m2": 23.1, "lowest_plasma_frequency_eV": 2.96, "highest_plasma_frequency_eV": 3.14, "resistivity_times_mean_free_path_along_best_axis_1e-16_ohm_m2": 22.5, "resistivity_times_mean_free_path_along_worst_axis_1e-16_ohm_m2": 24.3}, "structure": {"cell": {"a": 3.465, "c": 15.221}, "sites": [["Y", "2g", 0, 0, 0.1138], ["Y", "2g", 0, 0, 0.3706], ["Cu", "1c", 0.5, 0.5, 0], ["Al", "1d", 0.5, 0.5, 0.5], ["Al", "2h", 0.5, 0.5, 0.2411]], "relaxed_in": "r²SCAN", "starting_structure": "a calculated one from the Alexandria database"}, "ground_state": {"method": "r²SCAN", "program": "dft", "energy_above_hull_meV_per_atom": 52, "magnetic_order": "none"}, "notes_on_the_results": {"notes": ["The plasma frequency is 3.14 eV in the ab plane and 2.96 along c, with a root mean square of 3.08. On their own k-mesh, these sums have 0.58 states per eV and atom at the Fermi level.", "The resistivity times λ is 22.5 × 10⁻¹⁶ Ω m² in the ab plane and 24.3 along c, with a harmonic mean of 23.1."]}, "run_times": {"this_property": ["r²SCAN single point with band energies, 2 runs (8 atoms, 256 k-points): 14 s (bands at 56 k-points) and 15 s (bands at 128 k-points) on 4 vCPUs (AMD EPYC).", "r²SCAN single point with band energies, 3 runs (8 atoms, 256 k-points): from 8 s to 13 s (both of those: bands at 320 k-points) on 16 vCPUs (AMD EPYC), summing to 29 s.", "BoltzTraP2, band interpolation and Boltzmann transport, 3 runs (8 atoms, 7 bands): from 5 s (56 irreducible k-points) to 7 s (128 irreducible k-points) on 4 vCPUs (AMD EPYC), summing to 18 s.", "Together these used 11 vCPU-minutes."]}}